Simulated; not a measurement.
{"formula": "HfTi2Pd4As4", "space_group": "Pm", "property": "Seebeck coefficient against doping and temperature", "of": {"carriers": "holes"}, "method": {"name": "Boltzmann equation at a constant relaxation time, on HSE06's bands with spin–orbit coupling, as our own script fitted them to its levels and r²SCAN's", "program": "The DFT code and BoltzTraP2 26.3.1", "known_error": "In our tests on five undoped semimetals at 300 K, it had the wrong sign in two, and missed the measured coefficients by 8 to 79 μV/K, while it gave another, Fe₂VAl, a false gap of about 1 eV. In later tests with the DFT code on ScAs and WSi₂, whose bands overlap by over 1 eV, it had the right signs, and missed their small coefficients by up to 7 μV/K. Our only test on a doped crystal whose bands overlap by over 0.1 eV in r²SCAN was Cu₃SbSe₄, which is really a semiconductor, and there it missed measured coefficients by up to 370 μV/K."}, "notes": ["BoltzTraP2 interpolated the bands from 648 k-points that symmetry leaves distinct, and misses further points near the edges by about 2 meV.", "Each mass is that of one parabolic band with as many holes and the same conductivity or Seebeck coefficient. Those are of the holes alone, and count the undoped crystal's own among them.", "The values without an axis are for grains of all orientations side by side. In so low a symmetry the axes are the conductivity's principal ones, which are found anew at each doping and temperature.", "While one sign of carrier conducts, the coefficient depends on how the relaxation time changes with energy, and not on its length. The second set of values has scattering in proportion to the density of states, which in doped crystals missed measurements by more, nearly always falling short, and sometimes had the wrong sign. Among undoped semimetals it had the measured sign in CoSi, NbP, NbAs, TaAs and ScAs, but on r²SCAN's bands not in Fe₂VAl.", "Doping only moves the Fermi level in the static crystal's bands, which is crude at 10²¹ per cm³. Phonon drag and polarons are left out, and whether the crystal can be so doped or so heated isn't calculated."], "caution": "Some of these results are doubtful; see the notes after them.", "values": {"net_doping_per_cm3": [1e+18, 1e+19, 1e+20, 1e+21], "seebeck_coefficient_microvolt_per_K": {"300 K": [3, 3, 5, 30], "600 K": [4, 4, 9, 44], "900 K": [10, 11, 17, 52]}, "seebeck_coefficient_with_scattering_by_density_of_states_microvolt_per_K": {"300 K": [21, 20, 11, -1], "600 K": [21, 20, 15, 1], "900 K": [22, 22, 19, 7]}, "seebeck_coefficient_by_axis_microvolt_per_K": {"best conducting": {"300 K": [10, 10, 10, 42], "600 K": [18, 18, 22, 57], "900 K": [30, 31, 36, 64]}, "second": {"300 K": [0, 0, 6, 20], "600 K": [-6, -5, 4, 36], "900 K": [-3, -2, 6, 49]}, "third": {"300 K": [-12, -12, -14, 4], "600 K": [-19, -19, -20, -2], "900 K": [-23, -23, -23, -2]}}, "conductivity_over_relaxation_time_1e18_per_ohm_m_s": {"300 K": [19, 19, 20, 30], "600 K": [21, 21, 21, 30], "900 K": [23, 23, 23, 30]}, "conductivity_over_relaxation_time_by_axis_1e18_per_ohm_m_s": {"best conducting": {"300 K": [30, 30, 31, 49], "600 K": [31, 31, 32, 51], "900 K": [34, 34, 35, 52]}, "second": {"300 K": [19, 19, 19, 31], "600 K": [21, 21, 21, 29], "900 K": [23, 23, 23, 29]}, "third": {"300 K": [9.6, 9.6, 9.2, 9.4], "600 K": [10, 10, 9.9, 9.0], "900 K": [11, 11, 11, 9.6]}}, "undoped_seebeck_coefficient_microvolt_per_K": {"300 K": 3, "600 K": 4, "900 K": 10}, "undoped_seebeck_coefficient_with_scattering_by_density_of_states_microvolt_per_K": {"300 K": 21, "600 K": 21, "900 K": 22}, "undoped_seebeck_coefficient_by_axis_microvolt_per_K": {"best conducting": {"300 K": 10, "600 K": 18, "900 K": 30}, "second": {"300 K": 0, "600 K": -6, "900 K": -3}, "third": {"300 K": -12, "600 K": -19, "900 K": -23}}, "undoped_conductivity_over_relaxation_time_1e18_per_ohm_m_s": {"300 K": 19, "600 K": 21, "900 K": 23}, "undoped_conductivity_over_relaxation_time_by_axis_1e18_per_ohm_m_s": {"best conducting": {"300 K": 30, "600 K": 31, "900 K": 34}, "second": {"300 K": 19, "600 K": 21, "900 K": 23}, "third": {"300 K": 9.6, "600 K": 10, "900 K": 11}}, "undoped_carriers_of_each_sign_per_cm3": {"300 K": 1.8e+20, "600 K": 2.4e+20, "900 K": 3.4e+20}, "fermi_level_below_the_valence_band_top_eV": {"300 K": [0.17, 0.17, 0.2, 0.38], "600 K": [0.18, 0.18, 0.2, 0.37], "900 K": [0.19, 0.19, 0.2, 0.36]}, "conductivity_mass_in_electron_masses": {"300 K": [0.5, 0.5, 0.53, 0.95], "600 K": [0.6, 0.6, 0.63, 1.0], "900 K": [0.75, 0.75, 0.78, 1.1]}, "seebeck_mass_in_electron_masses": {"300 K": [0.59, 0.59, 0.59, 1.1], "600 K": [0.66, 0.66, 0.68, 0.94], "900 K": [0.76, 0.76, 0.78, 0.94]}, "highest_power_factor_over_relaxation_time_1e10_W_per_m_K2_s": {"300 K": 2.7, "600 K": 5.8, "900 K": 8.3}, "doping_at_that_power_factor_per_cm3": {"300 K": 1e+21, "600 K": 1e+21, "900 K": 1e+21}, "seebeck_coefficient_at_that_power_factor_microvolt_per_K": {"300 K": 30, "600 K": 44, "900 K": 52}, "overlap_of_these_bands_eV": 0.31}, "structure": {"cell": {"a": 6.401, "b": 3.852, "c": 7.615, "beta": 90.65}, "sites": [["Hf", "1a", 0, 0, 0], ["Ti", "1b", 0.0861, 0.5, 0.379], ["Ti", "1b", 0.5797, 0.5, 0.5044], ["Pd", "1a", 0.3962, 0, 0.2529], ["Pd", "1a", 0.9058, 0, 0.6301], ["Pd", "1b", 0.1802, 0.5, 0.7515], ["Pd", "1b", 0.6894, 0.5, 0.1229], ["As", "1a", 0.3154, 0, 0.5697], ["As", "1a", 0.8019, 0, 0.3202], ["As", "1b", 0.2844, 0.5, 0.0701], ["As", "1b", 0.7546, 0.5, 0.8038]], "relaxed_in": "r²SCAN", "starting_structure": "a calculated one from the Open Quantum Materials Database"}, "ground_state": {"method": "r²SCAN", "program": "dft", "energy_above_hull_meV_per_atom": 19, "magnetic_order": "none"}, "notes_on_the_results": {"notes": ["The bands are r²SCAN's, corrected by a fit to HSE06's own levels at 54 k-points. Near the edges the fit misses a point that is left out of it by about 11 meV, on average.", "The bands have an overlap of 0.31 eV, against an overlap of 0.21 eV in r²SCAN with spin–orbit coupling. A narrow gap or an overlap can change much with the method, and these results with it. HSE06 was made self-consistent on a thin k-mesh, which can widen a narrow gap by about 0.05 eV.", "Within 0.3 eV of their top, the valence bands have maxima at a point near k = (0.42, 0, −0.08) (2 valleys). Here k is in the reciprocal axes of the conventional cell. Valleys with a barrier of under 15 meV between them count as one.", "If the real crystal has a gap, even HSE06 may leave it too narrow or closed, since the structure was relaxed without one, which can move the bonds that set it.", "The undoped crystal's own electrons and holes change the coefficient by 10 μV/K or more up to 10²⁰ per cm³ at 300 K, up to 10²¹ at 600 K and up to 10²¹ at 900 K, and the second set's often at heavier doping and lower temperature too. Those values hang on the overlap, and on giving electrons and holes the same relaxation time.", "The undoped values hang on the overlap, and the coefficient above all on the assumption that electrons and holes have the same relaxation time.", "The highest power factor is sought among the dopings of 10¹⁷ to 10²¹ per cm³ that give the coefficient the carriers' own sign, and leave the Fermi level within 0.5 eV of the overlap. At 300, 600 and 900 K it is still rising at one of those limits. At 300, 600 and 900 K its coefficient is under 100 μV/K in size, so the carriers' own conduction of heat would leave a poor thermoelectric."]}, "run_times": {"this_property": ["r²SCAN+SOC single point with band energies, 16 runs (11 atoms, 280 k-points): from 47 s (bands at 65 k-points) to 3.0 min (bands at 63 k-points) on 16 vCPUs, summing to 28 min.", "Gaussian-process model of a hybrid's correction to the bands, 4 runs: 4 to 6 s each on 4 vCPUs (AMD EPYC), summing to 20 s.", "HSE06+SOC single point with band energies, 6 runs (11 atoms, 30 k-points, light settings): from 62 s (bands at 6 k-points) to 3.1 min (bands at 9 k-points) on 32 vCPUs, summing to 13 min.", "BoltzTraP2, band interpolation and Boltzmann transport (11 atoms, 20 bands, 648 irreducible k-points): 56 s on 4 vCPUs (AMD EPYC).", "BoltzTraP2, band interpolation and search for valleys (11 atoms, 20 bands, 648 irreducible k-points): 35 s on 4 vCPUs (AMD EPYC).", "Together these used 15 vCPU-hours."]}}